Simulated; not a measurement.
{"formula": "Sc3Ni7Si4", "space_group": "C2/m", "property": "plasma frequency and Fermi velocity", "method": {"name": "r²SCAN", "program": "The DFT code and BoltzTraP2 26.3.1", "known_error": "In our tests on 28 metals, its plasma frequencies missed the measured ones by 13% in the median and were mostly too high, most of all in the magnets Fe and FeSn, at 1.7 and 2.6 times the measured."}, "notes": ["BoltzTraP2 interpolated the bands from 2269 irreducible k-points. The sums over the Fermi surface are at 300 K, without spin–orbit coupling. The plasma frequency is Drude's, unscreened. All electrons are taken to have one mean free path λ, which isn't calculated. Correlations that make electrons heavier are left out."], "structure": {"cell": {"a": 14.063, "b": 3.704, "c": 8.668, "beta": 125.26}, "sites": [["Sc", "2a", 0, 0, 0], ["Sc", "4i", 0.3248, 0, 0.3301], ["Ni", "2c", 0, 0, 0.5], ["Ni", "4i", 0.1651, 0, 0.425], ["Ni", "4i", 0.3114, 0, 0.9731], ["Ni", "4i", 0.4912, 0, 0.7137], ["Si", "4i", 0.1116, 0, 0.8274], ["Si", "4i", 0.3359, 0, 0.7296]], "relaxed_in": "r²SCAN", "starting_structure": "a calculated one from the Alexandria database"}, "values": {"plasma_frequency_eV": 2.63, "rms_fermi_velocity_1e5_m_per_s": 2.48, "resistivity_times_mean_free_path_1e-16_ohm_m2": 19.0, "lowest_plasma_frequency_eV": 2.12, "highest_plasma_frequency_eV": 3.01, "resistivity_times_mean_free_path_along_best_axis_1e-16_ohm_m2": 13.5, "resistivity_times_mean_free_path_along_worst_axis_1e-16_ohm_m2": 29.5}, "ground_state": {"method": "r²SCAN", "program": "dft", "energy_above_hull_meV_per_atom": 48, "magnetic_order": "none"}, "notes_on_the_results": {"notes": ["The plasma frequency is 3.01 eV along b, 2.70 at 12° from a and 2.12 at 12° from the normal to the ab plane, with a root mean square of 2.63. On their own k-mesh, these sums have 0.57 states per eV and atom at the Fermi level.", "The resistivity times λ is 13.5 × 10⁻¹⁶ Ω m² along b, 20.0 at 7° from a and 29.5 at 7° from the normal to the ab plane, with a harmonic mean of 19.0."]}, "run_times": {"this_property": ["r²SCAN single point with band energies, 9 runs (14 atoms, 288 k-points): from 14 s (bands at 119 k-points) to 42 s (bands at 861 k-points) on 16 vCPUs (AMD EPYC), summing to 4.1 min.", "BoltzTraP2, band interpolation and Boltzmann transport, 4 runs (14 atoms, 7 bands): from 3 s (119 irreducible k-points) to 21 s (2,269 irreducible k-points) on 4 vCPUs (AMD EPYC), summing to 31 s.", "Together these used 68 vCPU-minutes."]}}